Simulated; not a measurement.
{"formula": "Cd3BeSe4", "space_group": "P-43m", "property": "Pockels effect", "method": {"name": "r²SCAN perturbation theory for χ⁽²⁾, the Raman tensors and the Born charges, and r²SCAN+rVV10 finite displacements for the vibrations at Γ, in a clamped cell at 0 K and at low optical frequency", "program": "The DFT code, with our own scripts for combining those by Veithen, Gonze and Ghosez's formula", "known_error": "In our tests on ten bulk crystals with gaps over 1.5 eV in r²SCAN, a main entry was typically 16% from the measured one and 0.6 to 1.3 times it, but three or four times off against films of AlN and GaN, and other entries were rougher."}, "notes": ["r is in Voigt's notation, with x, y and z along a, b and c. Symmetry gives the entries that aren't listed, and all change sign in the inverted crystal.", "Each largest value is over all polarisations of the light and directions of the field. The field's sense, which isn't given, is the one that makes r positive, and its parts' signs follow that.", "A field E changes the refractive index n by −n³rE/2.", "A direction in square brackets is a lattice vector's.", "The remaining notes are on the crystal's structure and ground state.", "The gap in r²SCAN+rVV10 is typically 20 to 30% too narrow, by our tests."], "values": {"largest_r_pm_per_V": 3.13, "largest_n3r_pm_per_V": 49.6, "largest_n3r_over_the_permittivity_along_the_field_pm_per_V": 5.16, "of_the_largest_r": {"light_polarised": "along [111]", "field": "along [111]", "electrons_part_pm_per_V": 2.2, "ions_part_pm_per_V": 0.93, "clamped_permittivity_along_the_field": 9.61, "vibrations_that_give_most": [{"frequency_cm-1": 69, "part_pm_per_V": 1.03, "kinetic_energy": "64% on Cd and 33% on Se"}, {"frequency_cm-1": 167, "part_pm_per_V": 0.45, "kinetic_energy": "60% on Cd and 40% on Se"}, {"frequency_cm-1": 425, "part_pm_per_V": -0.35, "kinetic_energy": "95% on Be"}]}, "r_pm_per_V": {"r41": -2.71}, "electrons_parts_pm_per_V": {"r41": -1.9}, "ions_parts_pm_per_V": {"r41": -0.81}, "refractive_index": 2.512}, "structure": {"cell": {"a": 5.855}, "sites": [["Cd", "3c", 0, 0.5, 0.5], ["Be", "1a", 0, 0, 0], ["Se", "4e", 0.2238, 0.2238, 0.2238]], "relaxed_in": "r²SCAN+rVV10", "starting_structure": "a calculated one from the Alexandria database"}, "ground_state": {"method": "r²SCAN+rVV10", "program": "dft", "energy_above_hull_meV_per_atom": 37, "magnetic_order": "none"}, "notes_on_the_results": {"notes": ["The electrons' response keeps r²SCAN's own gap, which is about 1.7 eV on its k-mesh, though a mesh can miss the band edges. The cell is clamped, as above its acoustic resonances, so the part that a piezoelectric strain adds is left out.", "The product n³r is largest for about the same light and field as r.", "The ratio of n³r to the clamped permittivity along the field is largest for about the same light and field as r."]}, "run_times": {"this_property": ["r²SCAN DFPT Raman tensors and χ⁽²⁾ with their ground state (8 atoms, 4×4×4 k-mesh, 7×7×7 k-mesh for the density and further k-points of its own for the field's response): 95 s on 16 vCPUs (AMD EPYC).", "r²SCAN+rVV10 finite-difference Γ-point phonons with their ground state (8 atoms, 5×5×5 k-mesh): 35 s on 16 vCPUs (AMD EPYC).", "r²SCAN DFPT permittivity and Born charges with their ground state (8 atoms, 5×5×5 k-mesh, further k-points of its own for the field's response): 50 s on 4 vCPUs (Intel Xeon 6975P-C).", "Together these used 38 vCPU-minutes."]}}